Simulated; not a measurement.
{"formula": "RbYHgO3", "space_group": "P2_1/m", "property": "effective masses", "method": {"name": "r²SCAN without spin–orbit coupling or phonons, as the bare bands' conductivity masses, averaged over each edge's carriers at 300 K", "program": "The DFT code and BoltzTraP2 26.3.1", "known_error": "We have no test on bands as narrow as its holes', whose masses depend strongly on the functional, and whose real carriers often hop as small polarons, while in our tests the electrons' masses of 12 semiconductors were 8% off HSE06's."}, "notes": ["A carrier's mass is the harmonic mean over directions.", "The distance to the next band is the least at one k-point, among the states within 0.1 eV of the edge.", "Spin–orbit coupling on its heavy atoms can change the masses markedly.", "Coordinates of k are in the reciprocal axes of the conventional cell.", "The remaining notes are on the crystal's structure and ground state.", "The gap in r²SCAN is typically 20 to 30% too narrow, by our tests."], "caution": "Some of these results are doubtful; see the notes after them.", "values": {"electron_mass_mₑ": 1.0, "electron_masses_by_direction_mₑ": {"at 6° from a": 0.66, "along b": 0.95, "at 6° from the normal to the ab plane": 2.5}, "electron_density_of_states_mass_mₑ": 1.0, "effective_density_of_conduction_states_at_300_K_per_cm3": 2.6e+19, "conduction_bottom_at": "Γ", "distance_to_the_next_conduction_band_eV": 0.42, "hole_mass_mₑ": 3.7, "hole_masses_by_direction_mₑ": {"at 5° from the normal to the ab plane": 2.3, "along b": 3.6, "at 5° from a": 10}, "hole_density_of_states_mass_mₑ": 6.4, "effective_density_of_valence_states_at_300_K_per_cm3": 4e+20, "valence_top_at": "zone-boundary point k = (0, 0, 0.5)", "distance_to_the_next_valence_band_eV": 0.01}, "structure": {"cell": {"a": 7.137, "b": 3.55, "c": 9.386, "beta": 101.66}, "sites": [["Rb", "2e", 0.0297, 0.25, 0.3356], ["Y", "2e", 0.4689, 0.25, 0.6509], ["Hg", "2e", 0.3004, 0.25, 0.0044], ["O", "2e", 0.247, 0.25, 0.7922], ["O", "2e", 0.3569, 0.25, 0.2196], ["O", "2e", 0.6619, 0.25, 0.4833]], "relaxed_in": "r²SCAN", "starting_structure": "a calculated one from the Alexandria database"}, "ground_state": {"method": "r²SCAN", "program": "dft", "energy_above_hull_meV_per_atom": 23, "magnetic_order": "none"}, "notes_on_the_results": {"notes": ["HSE06 puts the valence top near k = (0.35, 0.28, −0.4), so the holes' masses may differ from these."]}, "run_times": {"this_property": ["r²SCAN single point with band energies, 5 runs (12 atoms, 48 k-points): from 6 s (bands at 259 k-points) to 29 s (bands at 320 k-points) on 16 vCPUs, summing to 78 s.", "BoltzTraP2, band interpolation and Boltzmann transport (12 atoms, 7 bands, 588 irreducible k-points): 10 s on 4 vCPUs (Intel Xeon).", "Together these used 21 vCPU-minutes."]}}